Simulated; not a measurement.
{"formula": "Pt9In2Ga", "space_group": "P4/mmm", "property": "orbital make-up of the electronic states", "method": {"name": "r²SCAN, with Löwdin's projections of the states", "program": "our DFT code", "known_error": "In our tests on 61 crystals, our DFT code and VASP agreed within 0.05 eV on a centre and 1 point on a share nine times in ten, but another choice of orbitals often changes a share by 10 to 60% of itself, and typically moves a centre by 0.1 eV, or by 0.3 for an early metal's d and 0.7 for a metal's p."}, "notes": ["Our DFT code projects the states on free atoms' orbitals, made orthogonal by Löwdin's method, and our own script averages over energy, so counts and shares are approximate.", "A shell's centre is the mean energy of the middle 80% of its filled states, over all its element's atoms, and its marks are the means around their 10% and 90% points. Its count includes its share of the bonds, so a formally empty shell has one too.", "Energies are from the Fermi level, and states are counted down to −12 eV, or −17 for In 5s, In 5p, Ga 4s and Ga 4p. A shell may have gaps between its marks, so its centre is a mean and needn't be a level. Weight in a distant band can pull a mark far out, and the centre too.", "Densities of states are of both spins, and are converged to about 5%, except beside narrow peaks and in dips. Those at the Fermi level are averaged over about 0.1 eV, so beside a steep edge they take in its tail.", "The rest of the states lies in shells that aren't named, such as most elements' outer s, or in no orbital, as between the atoms. Most metals' empty p shells aren't projected on, so their neighbours' counts and shares take in part of that weight.", "These states are calculated without spin–orbit coupling, which would split In 5p and Pt 5d."], "values": {"filled_shells": {"Pt 5d": {"electrons_per_atom": 9.0, "centre_eV": -3.22, "lower_mark_eV": -5.7, "upper_mark_eV": -1.0}, "In 5s": {"electrons_per_atom": 1.2, "centre_eV": -6.35, "lower_mark_eV": -9.1, "upper_mark_eV": -0.5}, "In 5p": {"electrons_per_atom": 2.0, "centre_eV": -4.73, "lower_mark_eV": -7.7, "upper_mark_eV": -1.6}, "Ga 4s": {"electrons_per_atom": 1.3, "centre_eV": -6.74, "lower_mark_eV": -9.7, "upper_mark_eV": -0.6}, "Ga 4p": {"electrons_per_atom": 2.1, "centre_eV": -4.95, "lower_mark_eV": -7.7, "upper_mark_eV": -1.7}}, "states_at_the_fermi_level_per_eV_per_atom": 0.73, "mean_states_per_eV_per_atom_in_ranges_from_the_fermi_level": {"−1.5 to 0 eV": 0.93, "−0.3 to 0 eV": 0.77, "0 to 0.3 eV": 0.6, "0 to 1.5 eV": 0.25}, "shares_at_the_fermi_level_percent": {"Pt 5d": 85, "In 5s": 4, "In 5p": 2, "Ga 4s": 2, "Ga 4p": 1, "the rest": 6}, "states_at_the_fermi_level_per_eV_per_atom_of_its_element": {"Pt 5d": 0.82, "In 5s": 0.17, "In 5p": 0.1, "Ga 4s": 0.13, "Ga 4p": 0.12}}, "structure": {"cell": {"a": 3.981, "c": 11.931}, "sites": [["Pt", "1a", 0, 0, 0], ["Pt", "2e", 0, 0.5, 0.5], ["Pt", "2g", 0, 0, 0.3289], ["Pt", "4i", 0, 0.5, 0.1583], ["In", "2h", 0.5, 0.5, 0.3304], ["Ga", "1c", 0.5, 0.5, 0]], "relaxed_in": "r²SCAN", "starting_structure": "a calculated one from the Alexandria database"}, "ground_state": {"method": "r²SCAN", "program": "our DFT code", "energy_above_hull_meV_per_atom": 10, "magnetic_order": "none"}, "notes_on_the_results": {"notes": ["Within 1.5 eV of the Fermi level the density of states, per eV and atom and averaged over about 0.1 eV, is highest (1.59) at the lower end of that range. Within 1.5 eV of the Fermi level it is lowest (0.060) at +0.75 eV."]}, "run_times": {"this_property": ["Our DFT code, r²SCAN single point with density of states (12 atoms, 243 k-points, 1,734-point k-mesh for the density of states): 24 s on 16 vCPUs (AMD EPYC)."]}}